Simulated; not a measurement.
{"material": "amorphous Ta₀.₇Y₀.₃O₂.₂ on 4H-SiC", "family": "amorphous insulators on GaN and silicon carbide", "design": {"channel": "4H-SiC", "host": "Ta", "guest": "Y", "share": 0.3, "nitrogen": 0}, "what": "one cell of amorphous Ta₀.₇Y₀.₃O₂.₂", "formula": "Ta21Y9O66", "method": "Quenched from the melt with the learned potential PET-MAD, which also gave the vibrations, and relaxed with its cell in r²SCAN (our DFT code). The gap with vibrations is from one snapshot, so its difference from the gap at rest is noisy. A gap is at Γ. It passes over one filled level for every 20 anions, and up to as many empty ones that are spread over fewer than ten atoms. The optical permittivity is from r²SCAN in VASP.", "check_against_measurements": {"summary": "Barriers for holes were compared with 18 photoemission values from three groups, mostly of simple oxides on GaN. A change of insulator within one group's values was 0.63 eV off, against 1.03 eV for predicting no change, but among the metal oxides alone it was hardly better than predicting no change. Barriers for electrons failed the same check (1.6 eV off, no better than no change), and oxynitrides, the interface's own dipole and the other properties are unchecked.", "properties": {"barrier for holes": {"bar": "missed, with an error in a change of 0.63 eV, where 0.5 was allowed and predicting no change gives 1.03", "least_change_taken_as_resolved": "0.65 eV"}}, "failed": {"barrier for electrons": "an error in a change of 1.63 eV, against a bar of 0.50 and 1.60 for predicting no change"}}, "known_limit": "Against 12 measured cases on GaN and SiC, ten of this method's conduction edges were within about 0.8 eV, as often high as low. MgO's was about 3 eV too low, and that of an oxide of Al and Ti 1.5 eV too high. So a change in the barrier for electrons between insulators was no better than predicting none.", "caveats": ["By our own rule, a cell is partly crystallised if its cations' strongest Bragg peak is over half a perfect crystal's. Glassy ones have 0.15 to 0.4 of it, and some lie between.", "The hybrid's gaps of these glasses can miss those of real films by about 2 eV either way. Silica's is 9.9 eV against a measured 8.9 (Afanas'ev and Stesmans, 2000), and MgO's barriers on GaN are 2.3 eV for holes and 0.1 for electrons, against a measured 1.2 and 2.8 (Supardan and colleagues, 2019)."], "quench_ps": 14.4, "partly_crystallised": false, "density_g_cm3": 6.774, "optical_permittivity_zz": 3.863, "gap_ev": {"r2scan": 4.003, "hse06": 5.071, "dielectric_dependent_pbe0": 5.923, "dielectric_dependent_pbe0_with_vibrations": 5.665}, "cations": {"Ta": {"anions_around": 5.524, "median_bond_angstrom": 1.96}, "Y": {"anions_around": 6.667, "median_bond_angstrom": 2.306}}, "largest_force_left_ev_angstrom": 0.022, "structure_from_learned_potential": {"lattice_angstrom": [[11.203, 0.0, 0.0], [0.0, 11.203, 0.0], [0.0, 0.0, 11.203]], "sites_fractional": [["O", 0.3032, 0.8298, 0.6662], ["Y", 0.0832, 0.8133, 0.7982], ["O", 0.8058, 0.1314, 0.7916], ["O", 0.97, 0.1816, 0.2573], ["Ta", 0.0651, 0.5377, 0.3802], ["Ta", 0.2833, 0.7878, 0.0268], ["O", 0.9885, 0.8785, 0.6086], ["O", 0.303, 0.5258, 0.6215], ["O", 0.7821, 0.4136, 0.4367], ["O", 0.3706, 0.2153, 0.3606], ["Ta", 0.9224, 0.0156, 0.2734], ["O", 0.3188, 0.6101, 0.076], ["Y", 0.4438, 0.5489, 0.9115], ["O", 0.021, 0.5056, 0.5411], ["O", 0.5222, 0.4489, 0.4671], ["Ta", 0.6505, 0.4458, 0.345], ["Ta", 0.5368, 0.7176, 0.211], ["O", 0.9611, 0.6698, 0.3533], ["Ta", 0.7375, 0.5269, 0.0375], ["O", 0.0464, 0.3743, 0.3364], ["O", 0.5301, 0.1828, 0.8637], ["Ta", 0.1257, 0.2554, 0.2215], ["O", 0.6889, 0.2024, 0.0201], ["O", 0.4281, 0.8151, 0.1195], ["O", 0.7505, 0.6209, 0.8773], ["O", 0.1251, 0.7321, 0.9857], ["O", 0.604, 0.3283, 0.6652], ["O", 0.9331, 0.1225, 0.9981], ["O", 0.3899, 0.0519, 0.7117], ["O", 0.375, 0.2678, 0.6173], ["Ta", 0.2226, 0.9418, 0.3259], ["O", 0.2424, 0.9041, 0.8967], ["O", 0.9401, 0.9125, 0.1508], ["O", 0.0781, 0.3582, 0.7242], ["O", 0.9587, 0.1517, 0.5265], ["O", 0.4578, 0.4597, 0.2211], ["O", 0.0754, 0.289, 0.072], ["O", 0.7684, 0.1009, 0.2358], ["O", 0.835, 0.3985, 0.9707], ["Ta", 0.3013, 0.546, 0.2319], ["Ta", 0.8424, 0.5697, 0.7563], ["Ta", 0.1532, 0.5131, 0.7185], ["O", 0.5454, 0.0515, 0.1877], ["O", 0.2628, 0.3669, 0.2205], ["O", 0.6881, 0.9757, 0.9853], ["Y", 0.6939, 0.3022, 0.8417], ["O", 0.23, 0.5634, 0.4086], ["Ta", 0.5935, 0.7237, 0.6243], ["Y", 0.9192, 0.3382, 0.5557], ["O", 0.1431, 0.6796, 0.6474], ["O", 0.2017, 0.8483, 0.1806], ["O", 0.2142, 0.798, 0.4309], ["O", 0.2317, 0.5258, 0.8551], ["O", 0.7388, 0.4338, 0.1857], ["O", 0.4124, 0.3875, 0.801], ["Y", 0.8374, 0.2651, 0.1242], ["Ta", 0.385, 0.2186, 0.7866], ["O", 0.0855, 0.0694, 0.735], ["O", 0.0011, 0.6053, 0.7897], ["O", 0.6364, 0.6111, 0.3191], ["Ta", 0.0585, 0.0307, 0.5768], ["O", 0.4358, 0.2142, 0.0818], ["O", 0.5921, 0.6338, 0.0765], ["O", 0.3786, 0.9608, 0.355], ["O", 0.6281, 0.8432, 0.267], ["O", 0.6725, 0.8136, 0.5138], ["Ta", 0.832, 0.0215, 0.911], ["O", 0.189, 0.1001, 0.2384], ["O", 0.5966, 0.2871, 0.2902], ["O", 0.4577, 0.9812, 0.9358], ["O", 0.9186, 0.8901, 0.861], ["O", 0.8535, 0.6351, 0.0889], ["O", 0.5428, 0.5685, 0.7053], ["Y", 0.0082, 0.7251, 0.1433], ["O", 0.4542, 0.7075, 0.5326], ["Ta", 0.395, 0.9005, 0.801], ["O", 0.0406, 0.9561, 0.3801], ["Y", 0.4019, 0.0957, 0.5074], ["O", 0.209, 0.0404, 0.4984], ["O", 0.8094, 0.9402, 0.3782], ["O", 0.2532, 0.2029, 0.8793], ["O", 0.8267, 0.4091, 0.7173], ["Ta", 0.4778, 0.4217, 0.6271], ["Ta", 0.6479, 0.005, 0.3149], ["Y", 0.8639, 0.7853, 0.4868], ["Ta", 0.558, 0.092, 0.0223], ["O", 0.3906, 0.7404, 0.8914], ["Ta", 0.4387, 0.2866, 0.2317], ["O", 0.5873, 0.0647, 0.4518], ["O", 0.396, 0.6691, 0.2974], ["O", 0.5467, 0.8371, 0.7349], ["O", 0.1264, 0.5724, 0.2108], ["Ta", 0.283, 0.7028, 0.5489], ["O", 0.6049, 0.4466, 0.9461], ["Y", 0.0657, 0.2218, 0.8713], ["O", 0.7774, 0.659, 0.6296]]}, "structure_after_r2scan": {"lattice_angstrom": [[11.273, 0.387, 0.394], [0.387, 11.085, -0.208], [0.394, -0.208, 11.126]], "sites_fractional": [["O", 0.2935, 0.8303, 0.6798], ["Y", 0.0909, 0.8255, 0.8051], ["O", 0.8089, 0.0992, 0.7839], ["O", 0.954, 0.1997, 0.2816], ["Ta", 0.0629, 0.5541, 0.3941], ["Ta", 0.2753, 0.7892, 0.0331], ["O", 0.9828, 0.8838, 0.6258], ["O", 0.3174, 0.5264, 0.6258], ["O", 0.7659, 0.4236, 0.4103], ["O", 0.3618, 0.2105, 0.3607], ["Ta", 0.9242, 0.0255, 0.2832], ["O", 0.3233, 0.6083, 0.0788], ["Y", 0.4583, 0.5494, 0.9106], ["O", 0.9823, 0.5274, 0.5485], ["O", 0.5142, 0.4464, 0.4622], ["Ta", 0.6331, 0.449, 0.3258], ["Ta", 0.5288, 0.7279, 0.2024], ["O", 0.9592, 0.6883, 0.3593], ["Ta", 0.7505, 0.5206, 0.0148], ["O", 0.0465, 0.384, 0.3582], ["O", 0.5479, 0.1723, 0.8464], ["Ta", 0.1214, 0.2589, 0.2321], ["O", 0.7021, 0.1871, 0.0018], ["O", 0.4175, 0.8234, 0.1184], ["O", 0.7674, 0.6049, 0.8589], ["O", 0.1265, 0.7339, 0.9886], ["O", 0.629, 0.321, 0.6436], ["O", 0.9385, 0.1215, 0.9935], ["O", 0.3878, 0.049, 0.7113], ["O", 0.3927, 0.2641, 0.6212], ["Ta", 0.2136, 0.9359, 0.3393], ["O", 0.2396, 0.9143, 0.9166], ["O", 0.9556, 0.9157, 0.16], ["O", 0.1143, 0.3608, 0.7387], ["O", 0.9418, 0.1587, 0.5544], ["O", 0.4538, 0.4453, 0.2255], ["O", 0.0653, 0.288, 0.087], ["O", 0.7723, 0.0963, 0.2191], ["O", 0.8531, 0.3794, 0.9564], ["Ta", 0.3028, 0.5435, 0.2326], ["Ta", 0.8687, 0.5633, 0.7268], ["Ta", 0.1727, 0.5141, 0.7397], ["O", 0.5361, 0.0827, 0.1876], ["O", 0.2593, 0.3574, 0.219], ["O", 0.683, 0.9621, 0.9912], ["Y", 0.7124, 0.2884, 0.8195], ["O", 0.2258, 0.5647, 0.4191], ["Ta", 0.5974, 0.7184, 0.6158], ["Y", 0.9009, 0.3413, 0.5092], ["O", 0.1467, 0.6772, 0.6576], ["O", 0.1928, 0.8393, 0.1941], ["O", 0.2099, 0.7997, 0.4457], ["O", 0.2494, 0.5334, 0.8711], ["O", 0.7261, 0.4336, 0.165], ["O", 0.43, 0.3844, 0.8024], ["Y", 0.8358, 0.2601, 0.1207], ["Ta", 0.3958, 0.2161, 0.7902], ["O", 0.0855, 0.0635, 0.7508], ["O", 0.0097, 0.5949, 0.7982], ["O", 0.6123, 0.6168, 0.3097], ["Ta", 0.0457, 0.0343, 0.5936], ["O", 0.4362, 0.2276, 0.0619], ["O", 0.5928, 0.6354, 0.067], ["O", 0.3693, 0.9528, 0.3515], ["O", 0.6238, 0.8534, 0.2476], ["O", 0.6661, 0.8081, 0.4995], ["Ta", 0.8295, 0.0216, 0.9229], ["O", 0.1716, 0.0951, 0.2494], ["O", 0.5988, 0.2809, 0.2815], ["O", 0.4541, 0.9893, 0.933], ["O", 0.9196, 0.8792, 0.884], ["O", 0.8561, 0.6238, 0.0825], ["O", 0.55, 0.5644, 0.6976], ["Y", 0.999, 0.7168, 0.1431], ["O", 0.455, 0.7075, 0.5341], ["Ta", 0.3891, 0.9018, 0.8057], ["O", 0.0259, 0.9599, 0.4003], ["Y", 0.3877, 0.0912, 0.507], ["O", 0.1954, 0.0456, 0.5047], ["O", 0.7997, 0.9556, 0.3787], ["O", 0.2599, 0.2098, 0.8862], ["O", 0.8435, 0.4005, 0.6994], ["Ta", 0.4929, 0.4139, 0.6258], ["Ta", 0.6456, 0.0126, 0.3012], ["Y", 0.8593, 0.8098, 0.4977], ["Ta", 0.5593, 0.0936, 0.0076], ["O", 0.3936, 0.7428, 0.8927], ["Ta", 0.4427, 0.2662, 0.2289], ["O", 0.575, 0.067, 0.4439], ["O", 0.386, 0.6713, 0.2921], ["O", 0.5443, 0.8353, 0.7318], ["O", 0.1249, 0.5687, 0.2215], ["Ta", 0.287, 0.6981, 0.5546], ["O", 0.6222, 0.4397, 0.9317], ["Y", 0.0708, 0.23, 0.8809], ["O", 0.7804, 0.6718, 0.6294]]}, "run_times": ["r²SCAN and HSE06 on the channel's crystal in our DFT code (8 atoms): 8 s on 16 vCPUs (Intel Xeon).", "melt, quench and vibrations of the glass with PET-MAD, 6 runs (96 atoms): 1,650 to 1,811 s each on 4 vCPUs (AMD EPYC).", "r²SCAN relaxation of the glass in our DFT code, 6 runs (96 atoms): 253 to 549 s each on 16 vCPUs (AMD EPYC, Intel Xeon).", "levels of the glass in our DFT code, once with HSE06 and twice with dielectric-dependent PBE0, 6 runs (96 atoms): 205 to 773 s each on 16 vCPUs (AMD EPYC, Intel Xeon).", "melt and quench of the insulator on the channel with PET-MAD, 10 runs (276 atoms): 785 to 1,964 s each on 16 vCPUs (AMD EPYC, Intel Xeon).", "r²SCAN relaxation of the stack in our DFT code, 10 runs (372 atoms): 167 to 410 s each on 16 vCPUs (AMD EPYC, Intel Xeon)."]}